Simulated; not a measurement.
{"formula": "Mg2SnGeP4", "space_group": "I-4", "property": "dielectric response", "method": {"name": "r²SCAN perturbation theory, at 0 K", "program": "dft", "known_error": "In our tests against measurements, in r²SCAN, electronic permittivities of main-group and closed-shell compounds were typically 4% too high (65 crystals), and static ones under 20 were 4% off (85, mostly measured at room temperature)."}, "notes": ["The indices and the reflectance, at normal incidence, hold well below the gap and above the vibrations, and the polarisability is by Clausius and Mossotti's relation. A single permittivity is a mean over directions, and the single index and the reflectance follow from the mean electronic permittivity. The principal indices are listed lowest first, and the birefringence is their spread.", "Tensors have x along a and y in the plane of a and b, and a Born tensor is that of the atom at its site's listed position, with a row for each direction of the field. An element's sites are numbered in the structure's order.", "The listed frequencies are harmonic, at Γ and transverse, with each degenerate set given once. Stability away from Γ wasn't calculated.", "The static permittivity is for a cell that keeps its shape, so it leaves out any part from a piezoelectric strain.", "The values leave out spin–orbit coupling.", "The remaining notes are on the crystal's structure and ground state.", "The gap in r²SCAN is typically 20 to 30% too narrow, by our tests."], "caution": "Some of these results are doubtful; see the notes after them.", "structure": {"cell": {"a": 5.827, "c": 11.085}, "sites": [["Mg", "2a", 0, 0, 0], ["Mg", "2c", 0, 0.5, 0.25], ["Sn", "2b", 0, 0, 0.5], ["Ge", "2d", 0, 0.5, 0.75], ["P", "8g", 0.2329, 0.2652, 0.6309]], "relaxed_in": "r²SCAN", "starting_structure": "a calculated one from the Open Quantum Materials Database"}, "values": {"static_permittivity": 10.7, "electronic_permittivity": 8.27, "ionic_permittivity": 2.42, "refractive_index": 2.88, "principal_refractive_indices": [2.84, 2.84, 2.948], "birefringence": 0.108, "reflectance_below_the_gap": 0.234, "electronic_polarisability_Å3_per_formula_unit": 31.8, "static_permittivity_tensor": [[10.5, 0, 0], [0, 10.5, 0], [0, 0, 11.1]], "electronic_permittivity_tensor": [[8.07, 0, 0], [0, 8.07, 0], [0, 0, 8.69]], "born_charges_e": [{"site": "Mg1", "mean": 1.87, "tensor": [[1.97, 0.28, 0], [-0.28, 1.97, 0], [0, 0, 1.65]]}, {"site": "Mg2", "mean": 1.93, "tensor": [[2.11, -0.31, 0], [0.31, 2.11, 0], [0, 0, 1.56]]}, {"site": "Sn", "mean": 2.58, "tensor": [[2.47, -0.51, 0], [0.51, 2.47, 0], [0, 0, 2.79]]}, {"site": "Ge", "mean": 2.35, "tensor": [[2.25, 0.7, 0], [-0.7, 2.25, 0], [0, 0, 2.55]]}, {"site": "P", "mean": -2.18, "tensor": [[-2.1, 0.04, 0.11], [0.12, -2.3, -0.09], [0.14, 0.03, -2.14]]}], "infrared_active_frequencies_cm-1": [101, 123, 144, 144, 251, 266, 329, 336, 349, 363, 365, 381], "permittivity_that_each_adds": [0.03, 0.09, 0.01, 0.04, 0.04, 0.0, 0.11, 0.61, 0.75, 0.02, 0.65, 0.07], "other_optical_frequencies_cm-1": [275, 303, 337], "highest_polar_longitudinal_frequency_cm-1": 404}, "ground_state": {"method": "r²SCAN", "program": "dft", "energy_above_hull_meV_per_atom": 7, "magnetic_order": "none"}, "notes_on_the_results": {"notes": ["The k-mesh may be coarse for the vibrations. It wasn't refined further, since a small error in their forces would change the static permittivity by under 4%.", "Of the 2.42 that the ions add to the mean permittivity, 0.75 comes from the vibration at 349 cm⁻¹ (kinetic energy 62% P and 31% Mg), 0.65 from that at 365 cm⁻¹ (66% P, 17% Mg and 16% Ge) and 0.61 from that at 336 cm⁻¹ (56% P and 36% Mg). The lowest vibration that adds 0.1 or more is at 329 cm⁻¹ (59% P and 34% Mg), and adds 0.11. The polar vibrations' mean frequency, weighted by what each adds and taken over inverse squares, is 297 cm⁻¹. That leaves out those under 123 cm⁻¹, which together add only 0.03.", "The lowest optical vibration's kinetic energy is 32% Sn, 30% P, 20% Ge and 18% Mg, and the highest one's 70% P and 28% Mg."]}, "run_times": {"this_property": ["r²SCAN DFPT Γ-point phonons, permittivity and Born charges with their ground state (8 atoms, 75 k-points, 7×7×7 k-mesh for the density and further k-points of its own for the field's response): 69 s on 4 vCPUs (AMD EPYC 9R45)."]}}